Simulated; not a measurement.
{"formula": "Mg3In12Bi", "space_group": "P4/mmm", "property": "optical response and colour of a metal", "method": {"name": "r²SCAN", "program": "dft", "known_error": "In our tests on 21 metals, its reflectance near 633 nm missed the measured one by 4 percentage points in the median, but by 19 to 28 in copper, TiN and AuAl₂, and in an earlier test by 38 in VN."}, "notes": ["The spectrum is that of independent particles, without local fields or spin–orbit coupling. The free electrons' damping isn't calculated, but taken as 0.1 eV. The transitions between bands are smeared by 0.1 eV, and their lifetimes, which would smooth peaks and dips, are left out.", "A reflectance is a flat surface's at normal incidence, and the colour is that of its mirror reflection in daylight. They and ε are means over polarisations. The film is free-standing and has that mean ε, and the sunlight is AM1.5G. The sphere is far smaller than the wavelength, and a value for a range is a mean over photon energy.", "The lowest plasmon is taken as the first energy at which ε₁ rises through zero with an ε₂ under 2, or under 5 if that zero is sharp. The strongest peak of energy loss can lie far higher. Over 8 eV ε₁ often grazes zero, so the plasmon can be many eV wide, and another zero could have counted. Its energy hasn't been tested against measurement."], "values": {"unscreened_plasma_energy_of_free_electrons_eV": 6.95, "least_unscreened_plasma_energy_over_polarisations_eV": 6.16, "polarisation_of_plasmon_and_onset": "across c", "lowest_plasmon_eV": 11.27, "interband_onset_eV": null, "reflectance_percent": {"450 nm": 88, "550 nm": 89, "633 nm": 89, "650 nm": 89}, "permittivity_at_633_nm": {"ε1": -42, "ε2": 17}, "interband_ε2": {"0.5 eV": 209, "0.75 eV": 124, "1 eV": 98, "1.25 eV": 57, "1.5 eV": 37, "2 eV": 16, "3 eV": 5.1, "5 eV": 1.1}, "plasmonic_quality_−ε1/ε2_at_633_nm": 2.4, "colour_CIELAB": {"L*": 96, "a*": 0, "b*": 1, "C*": 1}, "sunlight_absorbed_by_an_opaque_piece_percent": 11, "daylight_through_a_10_nm_film_percent": 14, "width_of_hyperbolic_range_eV": 0.0, "absorption_of_a_small_sphere_in_water_um2_per_um3": {"400 to 700 nm": 4.1, "700 to 1350 nm": 1.0}, "mean_interband_ε2_from_800_to_2500_nm": 96}, "structure": {"cell": {"a": 4.55, "c": 19.518}, "sites": [["Mg", "1a", 0, 0, 0], ["Mg", "2g", 0, 0, 0.2396], ["In", "1c", 0.5, 0.5, 0], ["In", "1d", 0.5, 0.5, 0.5], ["In", "2h", 0.5, 0.5, 0.2395], ["In", "4i", 0, 0.5, 0.1198], ["In", "4i", 0, 0.5, 0.3613], ["Bi", "1b", 0, 0, 0.5]], "relaxed_in": "r²SCAN", "starting_structure": "a calculated one from the Alexandria database"}, "ground_state": {"method": "r²SCAN", "program": "dft", "energy_above_hull_meV_per_atom": 59, "magnetic_order": "none"}, "notes_on_the_results": {"notes": ["The free electrons' plasma energy is 6.95 eV (7.3 across c and 6.2 along c). The plasmon is given for light polarised across c, where the crystal conducts best. With the transitions between bands, the lowest plasmon lies at 11.27 eV, where that polarisation's ε₁ rises through zero and ε₂, with the free electrons' part, is 0.11.", "For light polarised across c, the ε₂ of the transitions between bands is already over 1 at 0.3 eV, the lowest energy that is looked at, so no onset is given. A clear window, in which it stays under 1 just above the plasmon, is looked for only where the plasmon lies under 5 eV.", "At 633 nm, depending on the polarisation, it reflects 89% across c and 91% along c, a contrast of 2 points.", "The absorption of a small sphere of it in water has no strong, clear peak between 0.5 and 5 eV, but rises to 84 μm² per μm³ by 5 eV. The sphere's plasmon needs ε₁ near −3.5 and a small ε₂."]}, "run_times": {"this_property": ["r²SCAN single point with independent-particle optics (16 atoms, 196 k-points, 98-point k-mesh for the optics, 216 bands, k·p interpolation between the k-points): 4.1 min on 4 vCPUs (Intel Xeon)."]}}